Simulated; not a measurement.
{"formula": "Y10RhAl3", "space_group": "P6_3/mmc", "property": "plasma frequency and Fermi velocity", "method": {"name": "r²SCAN", "program": "The DFT code and BoltzTraP2 26.3.1", "known_error": "In our tests on 28 metals, its plasma frequencies missed the measured ones by 13% in the median and were mostly too high, most of all in the magnets Fe and FeSn, at 1.7 and 2.6 times the measured."}, "notes": ["BoltzTraP2 interpolated the bands from 192 irreducible k-points. The sums over the Fermi surface are at 300 K, without spin–orbit coupling. The plasma frequency is Drude's, unscreened. All electrons are taken to have one mean free path λ, which isn't calculated. Correlations that make electrons heavier are left out."], "values": {"plasma_frequency_eV": 1.63, "rms_fermi_velocity_1e5_m_per_s": 1.71, "resistivity_times_mean_free_path_1e-16_ohm_m2": 35.7, "lowest_plasma_frequency_eV": 1.11, "highest_plasma_frequency_eV": 1.84, "resistivity_times_mean_free_path_along_best_axis_1e-16_ohm_m2": 28.2, "resistivity_times_mean_free_path_along_worst_axis_1e-16_ohm_m2": 75.8}, "structure": {"cell": {"a": 9.647, "c": 9.589}, "sites": [["Y", "2a", 0, 0, 0], ["Y", "6h", 0.542, 0.084, 0.25], ["Y", "12k", 0.2072, 0.4144, 0.0599], ["Rh", "2c", "1/3", "2/3", 0.25], ["Al", "6h", 0.8867, 0.7734, 0.25]], "relaxed_in": "r²SCAN", "starting_structure": "a calculated one from the Materials Cloud three-dimensional crystals database, as copied in the data set Massive Atomic Diversity"}, "ground_state": {"method": "r²SCAN", "program": "dft", "energy_above_hull_meV_per_atom": 2, "magnetic_order": "none"}, "notes_on_the_results": {"notes": ["The plasma frequency is 1.84 eV in the ab plane and 1.11 along c, with a root mean square of 1.63.", "The resistivity times λ is 28.2 × 10⁻¹⁶ Ω m² in the ab plane and 75.8 along c, with a harmonic mean of 35.7."]}, "run_times": {"this_property": ["r²SCAN single point with band energies, 7 runs (28 atoms, 4×4×4 k-mesh): from 13 s (bands at 15 k-points) to 85 s (bands at 320 k-points) on 16 vCPUs (AMD EPYC), summing to 5.8 min.", "BoltzTraP2, band interpolation and Boltzmann transport, 4 runs (28 atoms, 16 bands): from 2 s (15 irreducible k-points) to 3 s (192 irreducible k-points) on 4 vCPUs (Intel Xeon), summing to 11 s.", "Together these used 94 vCPU-minutes."]}}